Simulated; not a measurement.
{"formula": "C16H16N2O10Zn", "space_group": "P1", "property": "refractive index and optical absorption", "method": {"name": "r²SCAN+rVV10 by independent particles, moved to HSE06's gap, without excitons, local fields, phonons or spin–orbit coupling", "program": "dft", "known_error": "In our tests on 54 crystals with direct gaps over 1.2 eV, it missed the refractive index measured below the gap by 3% on average, while Abbe numbers were about a quarter too high, and absorption near the edge was often only half the measured."}, "notes": ["Local fields would lower the index and the absorption most for light polarised perpendicular to its layers. In our tests on four layered semiconductors, that index less the one within the layers was 0.2 to 0.6 too high, so a large birefringence may be half the real one, and a small one many times too small or of the wrong sign.", "Coordinates of k are in the reciprocal axes of the conventional cell.", "The remaining notes are on the crystal's structure and ground state.", "The gap in r²SCAN+rVV10 is typically 20 to 30% too narrow, by our tests."], "structure": {"cell": {"a": 6.741, "b": 7.72, "c": 8.328, "alpha": 104.23, "beta": 93.31, "gamma": 101.32}, "sites": [["N", "1a", -0.0074, -0.0026, -0.0053], ["N", "1a", 0.3099, 0.2942, 0.6611], ["H", "1a", 0.1369, 0.3373, 0.4666], ["H", "1a", 0.2247, 0.216, 0.1193], ["H", "1a", 0.3117, 0.9014, 0.7619], ["H", "1a", 0.2865, 0.5647, 0.7504], ["H", "1a", 0.4383, 1.0113, 0.1988], ["H", "1a", 0.4726, 0.2395, 0.8538], ["H", "1a", 0.5165, 0.5106, 0.8227], ["H", "1a", 0.6167, 0.9165, 0.5047], ["H", "1a", 0.6778, 0.0407, 0.3855], ["H", "1a", 0.7496, 0.0439, 0.8569], ["H", "1a", 0.7708, 0.7724, 0.869], ["H", "1a", 0.7503, 0.2465, 0.6227], ["H", "1a", 0.8795, 0.4412, 0.6358], ["H", "1a", 0.9679, 0.2241, 0.9039], ["H", "1a", 0.9605, 0.5505, 0.9451], ["H", "1a", 0.976, 0.0059, 0.357], ["Zn", "1a", 0.6516, 0.5299, 0.2674], ["C", "1a", 0.0234, 0.7298, 0.4905], ["C", "1a", 0.0247, 0.6961, -0.0135], ["C", "1a", 0.0838, 0.052, 0.4673], ["C", "1a", 0.1305, 0.929, 0.5522], ["C", "1a", 0.173, 0.2349, 0.5245], ["C", "1a", 0.1762, 0.068, 0.0852], ["C", "1a", 0.2161, 0.7645, 0.0766], ["C", "1a", 0.2698, 0.9945, 0.6945], ["C", "1a", 0.2918, 0.9532, 0.1259], ["C", "1a", 0.3362, 0.6326, 0.1186], ["C", "1a", 0.3598, 0.1783, 0.7462], ["C", "1a", 0.4053, 0.4893, 0.7158], ["C", "1a", 0.5116, 0.5645, 0.5817], ["C", "1a", 0.7878, 0.2244, 0.1073], ["C", "1a", 0.8726, 0.1227, 0.9536], ["C", "1a", 0.9161, 0.8155, 0.9454], ["O", "1a", 0.047, 0.6253, 0.578], ["O", "1a", 0.2516, 0.4687, 0.0867], ["O", "1a", 0.5055, 0.4528, 0.4405], ["O", "1a", 0.5201, 0.7029, 0.183], ["O", "1a", 0.5927, 0.7302, 0.6241], ["O", "1a", 0.616, 0.0363, 0.4866], ["O", "1a", 0.6866, 0.338, 0.0755], ["O", "1a", 0.8201, 0.1941, 0.2439], ["O", "1a", 0.8188, 0.3617, 0.7025], ["O", "1a", 0.916, 0.6907, 0.3506]], "relaxed_in": "r²SCAN+rVV10", "starting_structure": "a measured one from the Crystallography Open Database"}, "values": {"refractive_index_at_long_wavelengths": 1.72, "electronic_permittivity": 2.95, "refractive_index_at_589_nm": 1.75, "refractive_index_at_589_nm_by_polarisation": {"at 43° from c": 1.56, "at 47° from a": 1.82, "at 5° from b": 1.87}, "birefringence_at_long_wavelengths": 0.275, "birefringence_at_589_nm": 0.305, "abbe_number": 27, "onset_of_direct_absorption_at_1_per_μm_eV": 4.21, "onset_above_band_gap_eV": 0.19, "onset_of_direct_absorption_at_10_per_μm_eV": 4.59, "direct_absorption_at_589_nm_per_μm": 0, "efficiency_of_an_ideal_solar_cell_0.5_μm_thick_by_direct_absorption_percent": 0.0}, "ground_state": {"method": "r²SCAN+rVV10", "program": "dft", "energy_above_hull_meV_per_atom": 187, "magnetic_order": "none"}, "notes_on_the_results": {"notes": ["Every transition is moved up by 1.21 eV, which makes the least direct gap 4.11 eV, as in HSE06. The band gap in HSE06 is 4.01 eV, and without phonons nothing is absorbed between the two.", "The transition across r²SCAN+rVV10's least direct gap, at the zone-boundary point k = (0.5, 0, 0), is weak: its Kane energy 2|p|²/m is 0.02 eV, as a mean over polarisations. The first transition at that point whose mean Kane energy is 1 eV or more lies 2.06 eV higher.", "Some polarisation reaches 1 per μm at 4.17 eV, and at 4.38 eV all of them do, a spread of 0.22 eV. The first polarisation lies at 28° from c and the last at 43° from a, 71° apart.", "Up to 11 eV, the mean ε₂, smoothed, has peaks of 2.9 at 6.2 eV, 1.7 at 7.0 eV and 2.4 at 8.2 eV.", "The onsets share the error of HSE06's gap. In our tests on crystals other than halides to which it gave 4 to 6 eV, HSE06 missed 14 measured band gaps by 0.4 eV on average, nearly always too narrow, and 28 edges of absorption by as much, either way."]}, "run_times": {"this_property": ["HSE06 single point with band energies (45 atoms, 30 k-points, bands at 7 k-points): 46 s on 32 vCPUs (AMD EPYC).", "r²SCAN+rVV10 single point with independent-particle optics, 2 runs (45 atoms, 48 k-points): 34 s (1 k-point for the optics, 62 empty bands) and 4.3 min (104 empty bands) on 16 vCPUs (AMD EPYC).", "Together these used 1.7 vCPU-hours."]}}